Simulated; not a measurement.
{"formula": "AgMgVO4", "space_group": "Pnma", "property": "pair of antisites", "of": {"defect": "Ag and Mg on each other's sites", "charge": 0}, "method": {"name": "r²SCAN supercell, relaxed in a fixed cell", "program": "dft", "known_error": "It wasn't checked against measurement; in our tests larger cells changed it by up to 0.52 eV, and may change it by more where the two atoms aren't neighbours or leave their sites."}, "notes": ["Two nearby atoms of unlike elements, from among Ag, Mg and V, were exchanged in a supercell of 112 atoms that repeats every 11.6 Å, and all atoms were relaxed in the fixed cell.", "Only the neutral defect was calculated, though in a crystal with a gap a charged one may cost less.", "The remaining notes are on the crystal's structure and ground state.", "r²SCAN puts Cu's and Ag's filled d levels too high, so such a compound's gap is typically 0.8 to 1.5 eV too narrow, and can close."], "structure": {"cell": {"a": 9.408, "b": 6.705, "c": 5.315}, "sites": [["Ag", "4c", 0.1507, 0.25, 0.4973], ["Mg", "4a", 0, 0, 0], ["V", "4c", 0.3218, 0.25, 0.023], ["O", "4c", 0.1348, 0.25, 0.0584], ["O", "4c", 0.3841, 0.25, 0.7141], ["O", "8d", 0.1144, 0.5516, 0.6833]], "relaxed_in": "r²SCAN", "starting_structure": "a calculated one from the Materials Project"}, "values": {"energy_to_exchange_two_nearby_atoms_eV": 0.65}, "ground_state": {"method": "r²SCAN", "program": "dft", "energy_above_hull_meV_per_atom": 11, "magnetic_order": "none"}, "notes_on_the_results": {"notes": ["The cheapest pair is Ag–Mg (3.46 Å), whose exchange takes 0.65 eV.", "The mean distance to the atoms that were nearest to each site goes from 2.34 to 2.04 Å with Mg on Ag's site (4 O, which end at 1.96 to 2.11 Å) and from 2.08 to 2.35 Å with Ag on Mg's site (4 O). The distances that shorten by 0.4 Å or more, to under 3.6 Å, are 1 Mg–O from 2.48 to 2.07 Å, 1 O–O from 3.89 to 3.17 Å, 1 O–O from 3.75 to 3.30 Å and 1 O–O from 3.89 to 3.33 Å.", "The crystal's gap in r²SCAN is 2.64 eV, and the swap leaves no level deep in it, and no free electrons or holes. Its filled levels lie up to about 0.2 eV above the valence band.", "A learned potential (PET-OMat) gave DFT its first guesses, and found no other low minimum by pushing the atoms around this pair, leaving aside any in which it goes back. Also relaxed: Ag–Mg (3.44 Å), 0.15 eV higher; Ag–Mg (3.69 Å), 0.20 eV higher; Ag–V (3.10 Å), 2.70 eV higher. Further pairs were relaxed only with that potential, which puts Ag–V (2.99 Å), Mg–V (3.65 Å), Mg–V (3.46 Å) and 2 more higher, though it can misrank them."]}, "run_times": {"this_property": ["The learned potential PET-OMat, relaxations of a supercell with an antisite pair (112 atoms, 9 defect positions): 3.6 min on 16 vCPUs (AMD EPYC).", "r²SCAN relaxation in a fixed cell, 5 runs (112 atoms, 4 k-points): from 32 s (6 steps) to 1.7 min (16 steps) on 16 vCPUs (AMD EPYC), summing to 4.9 min.", "r²SCAN single point, 11 runs (112 atoms): from 40 s (4 k-points, spin-polarised) to 76 s (16 k-points) on 16 vCPUs (AMD EPYC), summing to 9.5 min.", "r²SCAN single point, 2 runs (28 atoms): 10 s (16 k-points) and 19 s (64 k-points) on 4 vCPUs (AMD EPYC).", "Together these used 4.8 vCPU-hours.", "Its runs, timed or not, include those on the perfect crystal."]}}